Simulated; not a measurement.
{"formula": "MgHg2Se3", "space_group": "Imm2", "property": "band gap under pressure", "method": {"name": "r²SCAN+rVV10, from cells of slightly less and more volume with the shape and atoms relaxed, at 0 K", "program": "dft", "known_error": "In our tests of r²SCAN on nine mostly stiff crystals without moments, the gap's dE/d ln V was on average 1.0 eV from the measured one and its dE/dP 7 meV per GPa, though a soft crystal's error per GPa can be many times that."}, "notes": ["The slopes leave out spin–orbit coupling, which can change them."], "caution": "The crystal's structure or ground state is in some doubt; see the notes after the results.", "structure": {"cell": {"a": 4.314, "b": 12.865, "c": 6.041}, "sites": [["Mg", "2a", 0, 0, 0], ["Hg", "4d", 0, 0.3343, 0.0058], ["Se", "2b", 0, 0.5, 0.2712], ["Se", "4d", 0, 0.1619, 0.2479]], "relaxed_in": "r²SCAN+rVV10", "starting_structure": "a calculated one from the Alexandria database"}, "values": {"gap_slope_with_pressure_meV_per_GPa": 42.1, "gap_slope_with_log_volume_eV": -2.19, "least_direct_gap_slope_with_log_volume_eV": -2.19, "hydrostatic_bulk_modulus_GPa": 52.0}, "ground_state": {"method": "r²SCAN+rVV10", "program": "dft", "energy_above_hull_meV_per_atom": 36, "band_gap_eV": 0.49, "band_gap_with_spin_orbit_eV": 0.41, "magnetic_order": "none"}, "notes_on_the_results": {"notes": ["With 2% less and more volume (steps of 0.02 in ln V), and the shape and atoms relaxed, the pressure changes by +1.09 and −0.99 GPa, which is a bulk modulus of 52.0 GPa. Each 1% of volume changes a by 0.30%, b by 0.33% and c by 0.37%.", "The r²SCAN+rVV10 gap changes by +44 meV when squeezed and by −43 meV when stretched, so dE/d ln V is −2.19 eV and dE/dP is 42.1 meV per GPa.", "The gap stays direct, so the least direct gap has nearly the same slope.", "The remaining notes are on the crystal's structure and ground state.", "In r²SCAN+rVV10, a gap as narrow as this crystal's is often half the real one, or less."]}, "run_times": {"this_property": ["r²SCAN+rVV10 relaxation in a fixed cell, 8 runs (6 atoms, 240 k-points): from 7 s (2 steps) to 18 s (3 steps) on 16 vCPUs (Intel Xeon), summing to 1.7 min.", "r²SCAN+rVV10 single point with band energies, 3 runs (6 atoms): from 56 s (135 k-points, bands at 46 k-points) to 59 s (144 k-points, bands at 58 k-points) on 4 vCPUs (Intel Xeon), summing to 2.9 min.", "Together these used 38 vCPU-minutes."]}}